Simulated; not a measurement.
{"material": "amorphous As₃₀Ge₂₆Te₄₄", "family": "selector and phase-change alloys", "design": {"base": "Te", "second": "Ge", "second_percent": 26, "third": "As", "third_percent": 30, "fourth": null, "fourth_percent": 0}, "nominal_atomic_percent": {"As": 30.0, "Ge": 26.0, "Te": 44.0}, "method": "One cell of this glass, which learned potentials quenched from the melt and DFT then relaxed. One cell's values scatter about the glass's. The melts were cooled under a load, which was chosen to bring six trial glasses near their measured densities. So fast a quench leaves more disorder than a real glass has, and the composition may really crystallise or unmix. VASP then calculated the cells in r²SCAN+rVV10 at one k-point, without spin. A cell counts as relaxed if no force is over 0.15 eV/Å. A learned potential proposes how the ions follow a strain or a field, and directions in which it slides are pinned. That can leave one cell's modulus a fifth too high. The moduli are Voigt's averages, an upper bound. Neighbours are counted within 0.4 Å of the sum of their covalent radii but not across four-membered rings, and their means are over the atoms. The mean bond length averages each kind of bond's median. The formation energy is from the elements' crystals and molecules, whose runs had their own cutoff and k-meshes, with no correction. The electrons' responses are plain r²SCAN's. The spectrum is of independent electrons on a finer mesh, with the empty bands raised by HSE06's shift. Tauc's line is fitted where α is 100,000 to 400,000 per cm. The index is at 1550 nm, from that spectrum alone. The index leaves out the defects' absorption, below the Tauc gap or under 0.25 eV in r²SCAN. A nearly gapless cell's index can be a fifth from the others'.", "check_against_measurements": {"summary": "Against measurements on chalcogenide films and glasses, this method's mean error, and its root-mean-square error in a change, were: density 3% low and 4% (32 cases, and 1 with no value); Young's modulus 14% low and 20% (32 cases); index 7% high and 11% (18 cases); dielectric constant κ 4% high and 24% (8 cases, and 2 with no value); Tauc gap 22% low and 29% (27 cases). Over amorphous materials of all sorts, they were 1% high and 2% for 50 bond lengths, and 1% high and 13% for 53 coordination numbers. Between like materials the Tauc gap did no better than predicting no change. There were too few cases to judge dielectric constant κ. No formation energy or thermal conductivity was compared.", "properties": {"density": {"bar": "met", "least_change_taken_as_resolved": "10%"}, "Young's modulus": {"bar": "missed, with an error in a change of 20%, against a bar of 13% and 44% for predicting no change", "least_change_taken_as_resolved": "22%"}, "refractive index": {"bar": "missed, with an error in a change of 11%, against a bar of 3.5% and 22% for predicting no change", "least_change_taken_as_resolved": "13%"}, "mean bond length": {"bar": "missed, with an error in a change of 2.7% among films, against a bar of 2% and 22% for predicting no change", "least_change_taken_as_resolved": "4%"}, "mean coordination number": {"bar": "missed, with an error in a change of 13% (15% among films), against a bar of 10% and 69% for predicting no change", "least_change_taken_as_resolved": "17%"}}, "failed": {"Tauc gap, between like materials": "an error in a change of 29%, against a bar of 9% and 24% for predicting no change"}}, "atoms_in_the_cell": {"As": 30, "Ge": 26, "Te": 44}, "density_g_per_cm3": 5.201, "youngs_modulus_gpa": 24.304, "mean_coordination": 2.82, "mean_bond_length_angstrom": 2.604, "formation_energy_ev_per_atom": 0.083, "bulk_modulus_gpa": 17.679, "shear_modulus_gpa": 9.562, "failures": [], "structure_from_the_learned_potential": {"cubic_cell_side_angstrom": 14.51, "positions_angstrom": {"As": [[8.379, 11.296, 7.357], [0.725, 10.343, 3.74], [5.515, 6.26, 13.318], [4.75, 3.461, 5.518], [4.378, 0.243, 6.109], [6.736, 0.103, 5.405], [5.845, 8.854, 10.873], [12.462, 6.036, 12.996], [12.866, 9.637, 0.283], [10.944, 8.376, 1.137], [5.356, 2.687, 7.792], [10.454, 9.901, 7.477], [11.966, 6.146, 0.85], [8.739, 4.522, 13.158], [14.263, 8.132, 3.123], [0.369, 12.652, 10.276], [4.471, 5.246, 0.824], [14.252, 11.755, 7.341], [0.071, 11.499, 12.401], [7.766, 2.942, 7.231], [6.995, 2.535, 4.889], [1.903, 9.351, 10.013], [4.76, 10.418, 7.779], [7.123, 14.362, 8.876], [4.763, 13.639, 8.302], [2.507, 11.699, 9.552], [13.99, 4.707, 2.965], [4.075, 8.426, 9.111], [7.984, 12.15, 9.694], [7.838, 5.393, 7.079]], "Ge": [[2.145, 5.542, 12.243], [13.734, 8.255, 12.739], [11.872, 11.864, 8.064], [12.78, 0.68, 6.111], [2.398, 13.568, 2.758], [13.499, 11.49, 5.028], [10.19, 6.224, 12.168], [5.835, 11.059, 9.937], [0.628, 9.437, 7.843], [12.219, 11.406, 11.816], [9.754, 5.082, 0.839], [14.355, 13.269, 14.123], [11.821, 8.317, 3.452], [11.743, 4.231, 3.942], [0.623, 11.983, 1.711], [1.295, 0.318, 10.896], [7.869, 8.23, 9.588], [10.244, 2.75, 12.314], [0.411, 7.178, 5.307], [4.606, 4.566, 9.279], [8.554, 10.785, 1.966], [3.157, 2.774, 0.209], [4.506, 10.382, 2.136], [6.631, 13.377, 3.284], [1.707, 7.795, 0.586], [7.114, 7.832, 14.349]], "Te": [[0.479, 0.964, 7.495], [10.622, 5.791, 9.599], [6.621, 0.98, 11.239], [10.985, 10.496, 4.775], [2.38, 10.683, 0.253], [6.396, 10.334, 0.13], [12.082, 0.081, 14.116], [11.521, 2.987, 6.187], [10.3, 3.042, 9.731], [3.469, 1.064, 9.547], [11.055, 11.45, 14.135], [12.689, 2.726, 13.257], [10.656, 13.809, 6.754], [10.657, 6.445, 4.863], [2.363, 5.367, 8.19], [3.039, 12.638, 5.13], [12.17, 9.096, 10.648], [9.019, 8.488, 12.638], [4.685, 13.158, 1.458], [14.056, 1.995, 9.944], [0.896, 4.627, 5.178], [6.51, 4.097, 1.926], [11.384, 13.224, 10.212], [6.829, 10.919, 4.096], [3.765, 7.264, 2.373], [14.134, 2.175, 2.252], [9.022, 0.451, 12.556], [3.84, 3.647, 11.676], [10.115, 2.983, 2.312], [2.396, 8.77, 5.938], [3.399, 7.805, 12.882], [5.709, 1.708, 0.741], [7.047, 5.635, 9.627], [0.556, 5.991, 10.258], [2.354, 1.84, 2.787], [6.93, 9.029, 7.113], [8.718, 13.498, 1.809], [13.46, 13.869, 3.912], [8.136, 6.892, 2.077], [5.681, 5.918, 5.677], [1.832, 0.366, 13.473], [4.126, 12.161, 11.541], [13.327, 7.629, 7.331], [0.931, 4.967, 14.416]]}}, "structure_relaxed_by_dft": {"cubic_cell_side_angstrom": 14.602, "positions_angstrom": {"As": [[8.535, 11.388, 7.342], [0.647, 10.132, 3.673], [5.657, 6.356, 13.496], [4.77, 3.524, 5.692], [4.4, 0.241, 5.914], [6.823, 0.153, 5.386], [5.805, 9.134, 11.049], [12.619, 6.183, 13.114], [12.95, 9.75, 0.294], [11.06, 8.443, 1.302], [5.493, 2.767, 7.925], [10.592, 9.913, 7.629], [12.136, 6.227, 0.893], [8.861, 4.682, 13.22], [14.35, 7.914, 3.292], [0.373, 12.85, 10.256], [4.543, 5.333, 0.88], [14.368, 11.81, 7.329], [0.174, 11.736, 12.401], [7.885, 3.105, 7.318], [7.022, 2.626, 4.995], [1.963, 9.577, 10.126], [4.843, 10.622, 7.828], [7.116, 14.543, 8.624], [4.714, 13.817, 8.156], [2.543, 11.915, 9.602], [14.097, 4.527, 3.215], [4.115, 8.634, 9.221], [8.061, 12.423, 9.594], [7.835, 5.585, 7.244]], "Ge": [[2.272, 5.302, 12.526], [13.944, 8.358, 12.804], [11.994, 11.95, 8.113], [12.812, 0.466, 5.699], [2.271, 13.734, 2.462], [13.626, 11.344, 5.043], [10.349, 6.368, 12.253], [5.911, 11.304, 9.973], [0.729, 9.523, 7.925], [12.392, 11.532, 11.927], [9.903, 5.172, 0.797], [14.464, 13.429, 14.265], [11.911, 8.16, 3.635], [11.745, 4.104, 3.942], [14.523, 11.34, 1.575], [1.181, 0.524, 10.711], [7.828, 8.348, 9.83], [10.29, 2.829, 12.324], [0.456, 7.093, 5.532], [4.632, 4.554, 9.476], [8.546, 10.91, 2.118], [3.036, 2.667, 0.093], [4.548, 10.619, 2.217], [6.644, 13.654, 3.152], [1.783, 7.847, 0.62], [7.251, 8.032, 14.4]], "Te": [[0.444, 0.716, 7.149], [10.801, 5.948, 9.696], [6.665, 1.088, 11.002], [11.061, 10.341, 4.977], [2.209, 10.576, 0.306], [6.471, 10.509, 0.164], [12.088, 0.075, 14.114], [11.302, 2.643, 6.024], [10.371, 3.209, 9.753], [3.31, 1.167, 9.21], [11.152, 11.579, 14.239], [12.729, 2.673, 13.2], [10.724, 13.807, 6.775], [10.659, 6.282, 4.941], [2.441, 5.714, 8.595], [3.049, 12.806, 4.899], [12.316, 9.204, 10.758], [9.198, 8.677, 12.708], [4.717, 13.239, 1.259], [14.04, 2.019, 9.381], [0.699, 4.497, 5.534], [6.541, 4.348, 2.223], [11.485, 13.285, 10.283], [6.75, 11.201, 4.161], [3.758, 7.296, 2.425], [14.346, 2.022, 2.538], [8.943, 0.582, 12.559], [4.121, 3.561, 11.876], [10.093, 3.015, 2.192], [2.495, 8.638, 6.137], [3.444, 7.704, 12.961], [5.671, 1.762, 1.701], [7.049, 5.706, 9.799], [0.54, 5.567, 10.648], [2.75, 1.889, 2.702], [6.975, 9.196, 7.233], [8.913, 13.582, 1.913], [13.36, 13.472, 3.543], [8.317, 7.035, 2.003], [5.644, 6.009, 5.873], [1.703, 0.5, 13.352], [4.175, 12.491, 11.553], [13.539, 7.643, 7.592], [0.984, 4.478, 14.595]]}}, "run_times": ["melt and quench on a learned NEP in LAMMPS, and an anneal on PET-MAD-S 1.6, 6 runs (100 atoms): 791 to 819 s each on 4 vCPUs (AMD EPYC).", "r²SCAN+rVV10 relaxation in VASP, 6 runs (100 atoms): 407 to 1,537 s each on 16 vCPUs (AMD EPYC, Intel Xeon).", "r²SCAN response to a field in VASP, 4 runs (100 atoms): 1,193 to 4,448 s each on 16 vCPUs (AMD EPYC, Intel Xeon).", "r²SCAN+rVV10 force constants in VASP, 4 runs (100 atoms): 478 to 1,143 s each on 16 vCPUs (AMD EPYC, Intel Xeon).", "r²SCAN+rVV10 elastic constants in VASP, 6 runs (100 atoms): 474 to 975 s each on 16 vCPUs (AMD EPYC, Intel Xeon).", "HSE06 levels in VASP, 4 runs (100 atoms): 143 to 263 s each on 16 vCPUs (AMD EPYC, Intel Xeon).", "r²SCAN optical spectrum in VASP, 4 runs (100 atoms): 509 to 665 s each on 16 vCPUs (AMD EPYC)."]}